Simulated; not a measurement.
{"formula": "In5Cl9", "space_group": "R-3c", "property": "orbital make-up of the electronic states", "method": {"name": "r²SCAN+rVV10, with Löwdin's projections of the states", "program": "our DFT code", "known_error": "In our tests on 61 crystals, our DFT code and VASP agreed within 0.05 eV on a centre and 1 point on a share nine times in ten, but another choice of orbitals often changes a share by 10 to 60% of itself, and typically moves a centre by 0.1 eV, or by 0.3 for an early metal's d and 0.7 for a metal's p."}, "notes": ["Our DFT code projects the states on free atoms' orbitals, made orthogonal by Löwdin's method, and our own script averages over energy, so counts and shares are approximate.", "A shell's centre is the mean energy of the middle 80% of its filled states, over all its element's atoms, and its marks are the means around their 10% and 90% points. Its count includes its share of the bonds, so a formally empty shell has one too.", "Energies are from the valence-band top, and states are counted down to −17 eV. A shell may have gaps between its marks, so its centre is a mean and needn't be a level. Weight in a distant band can pull a mark far out, and the centre too.", "The shares of the highest filled and the lowest empty state are means over any states that are degenerate with them. Those within 0.3 eV can differ, since a flatter band nearby can outweigh that state.", "The rest of the states lies in shells that aren't named, such as most elements' outer s, or in no orbital, as between the atoms.", "These states are calculated without spin–orbit coupling, which would split In 5p.", "The remaining notes are on the crystal's structure and ground state.", "The gap of a halide in r²SCAN+rVV10 is typically 25 to 35% too narrow, by our tests."], "structure": {"cell": {"a": 12.248, "c": 17.315}, "sites": [["In", "12c", 0, 0, 0.1465], ["In", "18e", 0.3216, 0, 0.25], ["Cl", "18e", 0.8414, 0, 0.25], ["Cl", "36f", 0.0101, 0.1835, 0.4144]], "relaxed_in": "r²SCAN+rVV10", "starting_structure": "a measured one from the Crystallography Open Database"}, "values": {"filled_shells": {"In 5s": {"electrons_per_atom": 1.5, "centre_eV": -2.3, "lower_mark_eV": -6.9, "upper_mark_eV": -0.1}, "In 5p": {"electrons_per_atom": 1.0, "centre_eV": null, "lower_mark_eV": null, "upper_mark_eV": -1.7}, "Cl 3p": {"electrons_per_atom": 5.4, "centre_eV": -2.05, "lower_mark_eV": -4.1, "upper_mark_eV": -0.9}}, "shares_within_0.3_eV_of_the_valence_band_top_percent": {"In 5s": 51, "Cl 3p": 47, "In 5p": 1, "the rest": 1}, "shares_within_0.3_eV_of_the_conduction_band_bottom_percent": {"In 5s": 45, "Cl 3p": 26, "In 5p": 22, "the rest": 8}, "shares_of_the_highest_filled_state_percent": {"In 5s": 51, "Cl 3p": 48, "In 5p": 1, "the rest": 1}, "shares_of_the_lowest_empty_state_percent": {"In 5s": 43, "Cl 3p": 23, "In 5p": 21, "the rest": 13}}, "ground_state": {"method": "r²SCAN+rVV10", "program": "our DFT code", "energy_above_hull_meV_per_atom": 19, "magnetic_order": "none"}, "notes_on_the_results": {"notes": ["Part of In 5p lies far down, among the s bands, which pull its lower mark down to −14.9 eV, and can pull its centre too, which comes out at −6.38 eV, so neither is given as a value."]}, "run_times": {"this_property": ["Our DFT code, r²SCAN+rVV10 single point with density of states (28 atoms, 3×3×3 k-mesh, 6×6×6 k-mesh for the density of states): 47 s on 16 vCPUs (AMD EPYC)."]}}